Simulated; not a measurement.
{"formula": "Ni2CoTe2", "space_group": "Ibam", "property": "electric field gradients and quadrupole couplings", "method": {"name": "r²SCAN", "program": "our DFT code", "known_error": "In our tests on 74 crystals, 83 quadrupole couplings of various elements lay typically 10% from the measured ones, and within 25% four times in five, though small ones can be far off."}, "notes": ["The gradients are for atoms at rest. Vzz is the tensor's principal value of largest size. A coupling is the size of eQVzz/h, for the isotope's tabulated quadrupole moment Q (Stone, IAEA, INDC(NDS)-0833, 2021).", "Spin–orbit coupling is left out, which can move the gradients at and beside Te. In our tests it moved some heavy elements' by next to nothing, and Bi's in Bi₂Se₃ by over half.", "The gradient at Ni is less sure than the known error says. In our repeats of gradients over 0.3 × 10²¹ V/m² that passed our other checks, our DFT code's and VASP's sizes differed by over a quarter at 17 of 48 sites of Ni and 12 of 44 of Ir, against 4% of all others."], "caution": "Some of these results are doubtful; see the notes after them.", "structure": {"cell": {"a": 5.989, "b": 10.437, "c": 5.179}, "sites": [["Ni", "8j", 0.1532, 0.3934, 0], ["Co", "4a", 0, 0, 0.25], ["Te", "8j", 0.2436, 0.1432, 0]], "relaxed_in": "r²SCAN", "starting_structure": "a calculated one from the Alexandria database"}, "values": {"sites": {"Ni": {"Vzz_1e21_V_per_m2": -1.66, "asymmetry": 0.61, "isotope": "61Ni", "quadrupole_coupling_size_MHz": 6.51, "highest_NQR_line_MHz": 3.45}, "Co": {"Vzz_1e21_V_per_m2": -0.66, "asymmetry": 0.1, "Vzz_axis": "along a", "isotope": "59Co", "quadrupole_coupling_size_MHz": 6.74, "highest_NQR_line_MHz": 1.44}, "Te": {"Vzz_1e21_V_per_m2": 7.59, "asymmetry": 0.36}}}, "ground_state": {"method": "r²SCAN", "program": "our DFT code", "energy_above_hull_meV_per_atom": 145, "magnetic_order": "none"}, "notes_on_the_results": {"notes": ["By Löwdin's projections, Co's d orbitals hold 8.10 electrons, and dxy + dx²−y² − (dxz + dyz)/2 − dz² is −0.04, with z along the axis of Vzz. These counts move charge from anions to cations, so they compare only between sites with like neighbours, and to about 0.03 electron. A positive imbalance makes Vzz more positive, but uneven p orbitals, which aren't counted, often outweigh it.", "At Ni and Te, a coarser mesh of k-points may change the gradient by up to a quarter, or by 0.04 × 10²¹ V/m² where it is small."]}, "run_times": {"this_property": ["Our DFT code, r²SCAN single point with electric field gradients, 2 runs (10 atoms): 39 s (1,152 k-points) and 73 s (2,560 k-points) on 16 vCPUs (Intel Xeon).", "Our DFT code, r²SCAN single point (10 atoms, 600 k-points): 94 s on 4 vCPUs (Intel Xeon).", "Together these used 36 vCPU-minutes."]}}